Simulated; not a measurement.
{"formula": "Ca2Fe2O7", "space_group": "Fd-3m", "property": "orbital make-up of the electronic states", "method": {"name": "r²SCAN+U (U = 2.5 eV on Fe), with Löwdin's projections of the states", "program": "our DFT code", "known_error": "In our tests on eleven compounds of Cr to Ni, VASP's U, which acts on other orbitals than our DFT code's, gave the d states 1 to 9 points more of the valence edge, in one made the lowest empty state another band's, and moved the d states' centre up by up to 0.4 eV and the anion's p down by up to 0.6 in the five where those were compared, while another choice of orbitals often changes a share by 10 to 60% of itself."}, "notes": ["Our DFT code projects the states on free atoms' orbitals, made orthogonal by Löwdin's method, and our own script averages over energy, so counts and shares are approximate.", "A shell's centre is the mean energy of the middle 80% of its filled states, over all its element's atoms, and its marks are the means around their 10% and 90% points. Its count includes its share of the bonds, so a formally empty shell has one too.", "What a shell has below the lowest energy that is counted, as in the 2s bands of N, O and F, is left out, so its count can be short.", "Energies are from the Fermi level, and states are counted down to −12 eV. A shell may have gaps between its marks, so its centre is a mean and needn't be a level. Weight in a distant band can pull a mark far out, and the centre too.", "The U lowers the filled states of the shell that it acts on and raises the empty ones, so these figures depend on its size.", "Densities of states are of both spins, and are converged to about 5%, except beside narrow peaks and in dips. Those at the Fermi level are averaged over about 0.1 eV, so beside a steep edge they take in its tail.", "The rest of the states lies in shells that aren't named, such as most elements' outer s, or in no orbital, as between the atoms. Most metals' empty p shells aren't projected on, so their neighbours' counts and shares take in part of that weight.", "The empty d shell of Ca is projected on for the shares, and not for the counts.", "The d shell of Ca is wide enough to take in part of the neighbours' states, so its weight at the Fermi level can be too high.", "The remaining notes are on the crystal's structure and ground state.", "r²SCAN+U can choose the wrong magnetic order, or give one to a crystal that really has none."], "caution": "The crystal's structure or ground state is in some doubt; see the notes after the results.", "values": {"filled_shells": {"Fe 3d": {"electrons_per_atom": 5.6, "centre_eV": -5.98, "lower_mark_eV": -7.4, "upper_mark_eV": -2.4}, "O 2p": {"electrons_per_atom": 5.0, "centre_eV": -2.48, "lower_mark_eV": -5.6, "upper_mark_eV": -0.8}}, "states_at_the_fermi_level_per_eV_per_atom": 0.13, "mean_states_per_eV_per_atom_in_ranges_from_the_fermi_level": {"−1.5 to 0 eV": 0.77, "−0.3 to 0 eV": 0.31, "0 to 0.3 eV": 0.32, "0 to 1.5 eV": 0.27}, "shares_at_the_fermi_level_percent": {"O 2p": 78, "Fe 3d": 14, "Ca 3d": 3, "the rest": 4}, "states_at_the_fermi_level_per_eV_per_atom_of_its_element": {"Ca 3d": 0.024, "Fe 3d": 0.1, "O 2p": 0.16}}, "structure": {"origin_choice": 2, "cell": {"a": 9.927}, "sites": [["Ca", "16c", 0, 0, 0], ["Fe", "16d", 0.5, 0.5, 0.5], ["O", "8a", 0.125, 0.125, 0.125], ["O", "48f", 0.4306, 0.125, 0.125]], "relaxed_in": "r²SCAN+U (U = 2.5 eV on Fe)", "starting_structure": "a guess, made by putting other elements into another crystal's structure, and relaxing or resizing it with learned potentials"}, "ground_state": {"method": "r²SCAN+U", "program": "our DFT code", "energy_above_hull_meV_per_atom": 145, "magnetic_order": "ferromagnetic"}, "notes_on_the_results": {"notes": ["Within 1.5 eV of the Fermi level the density of states, per eV and atom and averaged over about 0.1 eV, is highest (1.39) at −1.25 eV. It stays above half of that from −1.83 to −0.58 eV, which reaches beyond those 1.5 eV. Within 1.5 eV of the Fermi level it is lowest (0.11) at +1.00 eV.", "The remaining notes are on the crystal's structure and ground state.", "Another structure of this formula, one built by analogy with a form of Ca₂Os₂O₇, in space group Imma, lies 10 meV per atom below the crystal.", "The electrons with a U may settle in several states, and this is the lowest that a search found in this cell.", "The crystal comes out as a metal with its U, which suits insulators: a U favours moments, and an order of charges or orbitals that would open a gap can be missed."]}, "run_times": {"this_property": ["Our DFT code, r²SCAN+U single point with density of states, 2 runs (22 atoms, 6×6×6 k-mesh, 12×12×12 k-mesh for the density of states, spin-polarised): 40 to 43 s each on 16 vCPUs (AMD EPYC).", "Of these, the runs added for the analysis of the shells (methods run: r²SCAN+U) used 11 vCPU-minutes.", "Of these, the runs added for the analysis of the Fermi level (methods run: r²SCAN+U) used 11 vCPU-minutes.", "A calculation may also rest on runs that weren't added for it."]}}